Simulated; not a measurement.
{"formula": "Bi3AuO7", "space_group": "C222_1", "property": "relaxed structure and formation energy", "method": {"name": "r²SCAN", "program": "dft", "known_error": "On oxides and halides in our tests, it missed measured formation enthalpies by 0.07 eV per atom and volumes by 1% on average. Its competing phases and elements may have used any of our builds. Put on one zero, their energies agreed within 0.13 meV per atom in nine of ten, but about one magnetic run in fifty ended in another state."}, "notes": ["A learned potential took the relaxation's first steps, and DFT finished it. No distortion of lower symmetry was looked for, except any that an order of spins or orbitals brings, so the crystal may be unstable against one.", "The values with spin–orbit coupling rest on a further run, with no atom moved. All the others leave it out. In our tests on four compounds of Pb, formation energies lay 0.12 eV per atom below measured enthalpies on average without the coupling, and 0.03 below with it.", "The hull is built from a list of measured and predicted phases of these elements, in the same method. Most of those were relaxed by a learned potential and then loosely by DFT, which in a few left the potential's cell as it was.", "In our tests the cohesive energies of 22 transition metals missed by 0.4 eV per atom on average, and a compound carries its elements' errors in proportion.", "Without spin–orbit coupling, which lowers free atoms of Tl, Pb, Bi and Po, the cohesive energy is too high.", "A label such as Bi1 counts that element's sites, in the structure's order.", "The formation energy is relative to rhombohedral Bi, fcc Au and O₂ molecules.", "Our list of phases has no other structure of this formula, so none was compared."], "caution": "Some of these results are doubtful; see the notes after them.", "structure": {"cell": {"a": 7.748, "b": 10.777, "c": 7.649}, "sites": [["Bi", "4a", 0.0244, 0, 0], ["Bi", "8c", 0.2355, 0.2622, 0.7549], ["Au", "4a", 0.498, 0, 0], ["O", "4b", 0, 0.1332, 0.25], ["O", "4b", 0, 0.569, 0.25], ["O", "4b", 0, 0.8616, 0.25], ["O", "8c", 0.1856, 0.3726, 0.035], ["O", "8c", 0.202, 0.3795, 0.4679]], "relaxed_in": "r²SCAN", "before_relaxation": {"source": "a calculated one from the Alexandria database", "space_group": "C222_1", "cell": {"a": 7.803, "b": 10.855, "c": 7.771}, "sites": [["Bi", "4a", 0.0205, 0, 0], ["Bi", "8c", 0.2343, 0.2648, 0.7546], ["Au", "4a", 0.4984, 0, 0], ["O", "4b", 0, 0.1322, 0.25], ["O", "4b", 0, 0.5729, 0.25], ["O", "4b", 0, 0.8611, 0.25], ["O", "8c", 0.1904, 0.3718, 0.03], ["O", "8c", 0.204, 0.3776, 0.4729]]}}, "values": {"formation_energy_eV_per_atom": -0.84, "energy_above_hull_meV_per_atom": 115, "cohesive_energy_eV_per_atom": 3.58, "band_gap_eV": 0.0, "states_at_fermi_level_per_eV_per_atom": null, "unenhanced_sommerfeld_coefficient_mJ_per_K2_per_mol_of_atoms": null, "density_g_per_cm3": 9.73, "volume_Å3_per_atom": 14.52, "magnetic_order": "none", "formation_energy_with_spin_orbit_eV_per_atom": -0.719, "band_gap_with_spin_orbit_eV": 0.0, "states_at_fermi_level_with_spin_orbit_per_eV_per_atom": null, "dimensions_of_bonding": 3, "is_polar": false, "nearest_neighbours_Å": {"Au–O": 2.02, "Bi–O": 2.26}, "neighbours": {"Bi1": "8 O (6 at 2.40 to 2.50 and 2 at 2.98 Å)", "Bi2": "7 O at 2.26 to 2.58 Å", "Au": "6 O (2 at 2.02, 2 at 2.04 and 2 at 2.05 Å) [AuO₆ octahedron, angles 81 to 97°]", "O1 and O3": "4 Bi at 2.26 to 2.43 Å", "O2": "2 Au at 2.05 Å (137° apart) and 2 Bi at 2.58 Å", "O4": "1 Au at 2.02 Å and 3 Bi (1 at 2.30, 1 at 2.48 and 1 at 2.98 Å)", "O5": "1 Au at 2.04 Å and 3 Bi (1 at 2.28, 1 at 2.50 and 1 at 2.55 Å)"}, "shortest_distances_of_other_pairs_Å": {"Bi–Bi": 3.65, "Bi–Au": 3.67, "Au–Au": 3.82}, "lowest_mixture_of_other_formulas": [{"formula": "Bi4Au2O9", "space_group": "Pbca", "share_of_atoms": 0.682, "formation_energy_eV_per_atom": -0.959, "structure_is_from": "the Materials Project"}, {"formula": "BiO2", "space_group": "C2/c", "share_of_atoms": 0.273, "formation_energy_eV_per_atom": -1.1, "structure_is_from": "the Materials Project"}, {"formula": "O2", "space_group": "C2/m", "share_of_atoms": 0.045, "formation_energy_eV_per_atom": -0.028, "structure_is_from": "the Materials Project"}], "energy_above_that_mixture_meV_per_atom": 115}, "notes_on_the_results": {"notes": ["Through its 8 O, Bi1 shares edges with 10 Bi and 2 Au. Through its 7 O, Bi2 shares edges with 7 Bi and 2 Au, and corners with 1 Bi and 2 Au. Through its 6 O, Au shares edges with 6 Bi, and corners with 4 Bi and 2 Au (Au–O–Au 137°).", "No lower state came from starting with parallel or opposed spins.", "It has no gap, as the valence and conduction bands overlap, by at least 0.03 eV.", "With spin–orbit coupling it has no gap, as the valence and conduction bands overlap by at least 0.03 eV. Without it there is none, as they overlap by at least 0.03 eV. The two overlaps come from different k-points, so a change in them needn't all be the coupling's.", "Its bands, in r²SCAN, touch or overlap only slightly, and that functional can close a real gap.", "No value is given for the states at the Fermi level or the Sommerfeld coefficient, since the states vary too steeply with energy there for an average to describe them."]}, "run_times": {"relaxation_and_ground_state": ["The learned potential PET-MAD, first guess at the structure, which DFT may not use (22 atoms): 14 s on 4 vCPUs (AMD EPYC).", "r²SCAN single point, 7 runs (22 atoms): from 17 s (72 k-points, light settings) to 52 s (36 k-points, spin-polarised) on 4 vCPUs (AMD EPYC), summing to 4.1 min.", "r²SCAN single point, 9 runs: from 12 s (22 atoms, 60 k-points, spin-polarised, light settings) to 25 s (22 atoms, 300 k-points) on 16 vCPUs (AMD EPYC), summing to 3.0 min.", "r²SCAN relaxation (22 atoms, 128 k-points, 7 steps): 25 s on 16 vCPUs (AMD EPYC).", "r²SCAN single point with band energies, 4 runs (22 atoms, 144 k-points): from 20 s (bands at 7 k-points) to 1.7 min (bands at 417 k-points) on 16 vCPUs (AMD EPYC), summing to 3.3 min.", "r²SCAN single point with density of states (22 atoms, 64 k-points, 512-point k-mesh for the density of states): 22 s on 16 vCPUs (AMD EPYC).", "r²SCAN+SOC single point with density of states (22 atoms, 64 k-points, 512-point k-mesh for the density of states): 5.7 min on 16 vCPUs (AMD EPYC).", "r²SCAN+SOC single point with band energies (22 atoms, 64 k-points, bands at 14 k-points): 47 s on 16 vCPUs (AMD EPYC).", "Together these used 3.9 vCPU-hours."]}}